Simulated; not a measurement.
{"formula": "VRuAg2", "space_group": "P4/nmm", "property": "electric field gradients and quadrupole couplings", "method": {"name": "r²SCAN", "program": "dft", "known_error": "In our tests on 74 crystals, 83 quadrupole couplings of various elements lay typically 10% from the measured ones, and within 25% four times in five, though small ones can be far off."}, "notes": ["The gradients are for atoms at rest. Vzz is the tensor's principal value of largest size. A coupling is the size of eQVzz/h, for the isotope's tabulated quadrupole moment Q (Stone, IAEA, INDC(NDS)-0833, 2021). A site's number counts its element's sites in the structure's order."], "caution": "Some of these results are doubtful; see the notes after them.", "structure": {"origin_choice": 2, "cell": {"a": 2.939, "c": 14.305}, "sites": [["V", "2c", 0.25, 0.25, 0.0546], ["Ru", "2c", 0.25, 0.25, 0.8532], ["Ag", "2c", 0.25, 0.25, 0.2901], ["Ag", "2c", 0.25, 0.25, 0.5704]], "relaxed_in": "r²SCAN", "starting_structure": "a calculated one from the Alexandria database"}, "values": {"sites": {"V": {"Vzz_1e21_V_per_m2": 2.1, "asymmetry": 0.0, "Vzz_axis": "along c", "isotope": "51V", "quadrupole_coupling_size_MHz": 2.64, "highest_NQR_line_MHz": 0.567}, "Ru": {"Vzz_1e21_V_per_m2": 4.18, "asymmetry": 0.0, "isotope": "101Ru", "quadrupole_coupling_size_MHz": 46.5, "highest_NQR_line_MHz": 14.0}, "Ag1": {"Vzz_1e21_V_per_m2": -0.28, "asymmetry": 0.0}, "Ag2": {"Vzz_1e21_V_per_m2": -0.45, "asymmetry": 0.0}}}, "ground_state": {"method": "r²SCAN", "program": "dft", "energy_above_hull_meV_per_atom": 97, "magnetic_order": "none"}, "notes_on_the_results": {"notes": ["By Löwdin's projections, V's d orbitals hold 3.92 electrons, and dxy + dx²−y² − (dxz + dyz)/2 − dz² is +0.04, with z along the axis of Vzz. These counts move charge from anions to cations, so they compare only between sites with like neighbours, and to about 0.03 electron. A positive imbalance makes Vzz more positive, but uneven p orbitals, which aren't counted, often outweigh it.", "At Ru, Ag1 and Ag2, a coarser mesh of k-points may change the gradient by up to a quarter, or by 0.04 × 10²¹ V/m² where it is small."]}, "run_times": {"this_property": ["r²SCAN single point with electric field gradients (8 atoms, 3,136 k-points): 27 s on 16 vCPUs (Intel Xeon).", "r²SCAN single point with electric field gradients (8 atoms, 1,452 k-points): 42 s on 4 vCPUs (Intel Xeon).", "r²SCAN single point (8 atoms, 864 k-points): 49 s on 4 vCPUs (Intel Xeon).", "Together these used 13 vCPU-minutes."]}}